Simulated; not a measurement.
{"formula": "PtP2", "space_group": "Pa-3", "property": "point defect", "of": {"defect": "interstitial H"}, "method": {"name": "r²SCAN supercell at one k-point, searched from several starting structures in PBEsol, corrected for its size, and set against HSE06's band edges", "program": "VASP 6.6.1, with our DFT code for the band edges and the permittivity, and pydefect 0.10.1 for the correction", "known_error": "Hydrogen's levels were 0.07 eV from measured ones on average in eight semiconductors; formation energies were 0.5 eV off for Schottky and Frenkel pairs, nearly all in halides, and a like calculation of neutral oxygen vacancies was 0.8 eV off."}, "notes": ["Charges from +1 to −1 were calculated, in a supercell of 48 atoms whose images lie 9.9 Å apart. There, at one mean-value k-point, away from Γ, VASP relaxed eleven defect structures with PBEsol, and then, with r²SCAN, the best at each charge that the defect held. A relaxation stops, often at its first step in the second functional, once it is predicted to gain under 4 meV more in the first or 8 meV in the second, and that gain is counted. One that runs out of steps may have up to 50 meV left. The size correction (after Kumagai and Oba) uses a static permittivity of 19.9.", "H₂ is taken as no richer than at 1000 K and 1 bar, and all else is at 0 K.", "Only the nearest neighbours are listed, so longer bonds may be left out.", "The remaining notes are on the crystal's structure and ground state.", "The gap in r²SCAN is typically 20 to 30% too narrow, by our tests."], "caution": "The crystal's structure or ground state is in some doubt; see the notes after the results.", "values": {"host_band_gap_eV": 1.68, "stable_charges": [1, -1], "transition_levels": [{"charges": "+1/-1", "above_valence_band_eV": 0.98, "below_conduction_band_eV": 0.7}], "formation_energy_with_fermi_level_at_valence_band_top_eV": {"+1": 1.61, "0": 2.87, "-1": 3.58}, "formation_energy_with_fermi_level_in_mid_gap_eV": 2.45, "growth_for_these_energies": {"favours_the_defect": "most", "chemical_potentials_from_elements_at_0_K_eV": {"H": -0.71}, "in_equilibrium_with": ["H₂ gas at 1000 K and 1 bar"]}, "capture_of_a_carrier": {"charge_before": 0, "captures": "electron", "zero_phonon_line_eV": 0.97, "relaxation_energy_eV": 0.18, "mean_phonon_energy_meV": 157, "huang_rhys_factor": 1.2, "classical_barrier_to_nonradiative_capture_eV": 0.84, "emission_peak_if_radiative_eV": 0.79, "emission_width_at_300_K_eV": 0.4}}, "structure": {"cell": {"a": 5.725}, "sites": [["Pt", "4a", 0, 0, 0], ["P", "8c", 0.39, 0.39, 0.39]], "relaxed_in": "r²SCAN", "starting_structure": "a measured one from the Crystallography Open Database"}, "ground_state": {"method": "r²SCAN", "program": "our DFT code", "energy_above_hull_meV_per_atom": 0, "magnetic_order": "none"}, "notes_on_the_results": {"notes": ["Aligned by the mean electrostatic potential, HSE06's valence-band top lies 0.25 eV below r²SCAN's, and its conduction-band bottom 0.11 eV above r²SCAN's, whose gap is 1.32 eV with the supercell's settings. These values leave out spin–orbit coupling, which hardly changes the ground state's gap. Unless it is said below, a deep level stays put while those edges move, so its depth changes by that edge's shift.", "The level (+1/−1) takes more than one electron at once (negative U), and there the charge 0 lies 0.28 eV higher.", "At a charge of +1, it has 1 P at 1.56 Å and 1 Pt at 1.67 Å. At a charge of −1, it has 1 P at 1.43 Å.", "At a charge of 0 the defect can capture an electron from the conduction-band bottom, which frees 0.97 eV. The atoms then move, by 0.7 amu^½ Å in mass-weighted distance, and give 0.18 eV to phonons, so the emission peaks at 0.79 eV. Of that relaxation, 0.02 eV is the correction for the cell's size, mostly for the ions' polarisation beyond it. The motion and its forces are only those within the cell. By the forces that set off that motion, the phonons' mean energy is 157 meV, and so the Huang–Rhys factor is 1.2. That makes the band 0.40 eV wide at half its height in the cold, and 0.40 eV at 300 K. The two states' parabolas cross 0.84 eV up, which is the classical barrier to capture without light. Any error in HSE06's gap passes into these energies. This capture is at the level (0/−1), 0.71 eV above the valence-band top and 0.97 eV below the conduction-band bottom. That isn't among the levels above, since the state at a charge of 0 misses being stable by 0.28 eV where it comes nearest. In that state, with one unpaired electron and 31% of the atoms' spin on one H and one P, it has 1 P at 1.58 Å. Stiff modes rule the phonons' mean energy, so the Huang–Rhys factor is a lower bound. In our tests in GaN, this method's emission peaks were 0.15 to 0.9 eV too low.", "The remaining notes are on the crystal's structure and ground state.", "Learned potentials relaxed some other structures of this formula and put them higher, and DFT didn't calculate them, so one may still be lower."]}, "run_times": {"this_property": ["Our DFT code, r²SCAN single point (12 atoms, 54 k-points): 6 s on 4 vCPUs (AMD EPYC).", "Our DFT code, HSE06 single point with band energies (12 atoms, 5×5×5 k-mesh, bands at 4 k-points): 63 s on 16 vCPUs (AMD EPYC).", "Our DFT code, r²SCAN single point with band energies (12 atoms, 5×5×5 k-mesh, bands at 4 k-points): 5 s on 4 vCPUs (AMD EPYC).", "Our DFT code, r²SCAN DFPT Γ-point phonons, permittivity and Born charges with their ground state (12 atoms, 5×5×5 k-mesh, 8×8×8 k-mesh for the density and further k-points of its own for the field's response): 48 s on 16 vCPUs (AMD EPYC).", "pydefect, finite-size charge corrections, 13 runs: 2 to 3 s each on 4 vCPUs (Intel Xeon), summing to 28 s.", "Its runs, timed or not, include those on the perfect crystal, and any on an element, but not those behind its hull of competing phases."]}}